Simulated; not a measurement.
{"formula": "Er2Si2O7", "space_group": "C2/m", "property": "electronic permittivity and Born charges", "method": {"name": "HSE06 perturbation theory, with the ions held, on the structure from r²SCAN", "program": "our DFT code", "known_error": "In our tests of HSE06 on 19 crystals without moments, the electronic permittivity was typically 2% from the measured one, and at worst 35% too low, but no tested crystal had 4f in the core."}, "notes": ["The indices and the reflectance, at normal incidence, hold well below the gap and above the vibrations, and the polarisability is by Clausius and Mossotti's relation. A single permittivity is a mean over directions, and the single index and the reflectance follow from the mean electronic permittivity. The principal indices are listed lowest first, and the birefringence is their spread.", "Tensors have x along a and y in the plane of a and b, and a Born tensor is that of the atom at its site's listed position, with a row for each direction of the field. An element's sites are numbered in the structure's order.", "The structure's stability wasn't tested in HSE06.", "The remaining notes are on the crystal's structure and ground state.", "Er is calculated as trivalent, with its 4f electrons held in the core, so their moment and levels are left out. Its PAW file is pslibrary's, regenerated with an added f projector that was set by agreement with VASP.", "The gap in r²SCAN is usually too narrow, but the 4f levels that are left out, above all Pr's and Tb's, can really lie inside a wide gap, and make the real one narrower still."], "values": {"electronic_permittivity": 2.96, "refractive_index": 1.72, "principal_refractive_indices": [1.688, 1.726, 1.744], "birefringence": 0.056, "reflectance_below_the_gap": 0.07, "electronic_polarisability_Å3_per_formula_unit": 13.2, "electronic_permittivity_tensor": [[3.03, 0, 0.04], [0, 2.98, 0], [0.04, 0, 2.86]], "born_charges_e": [{"site": "Er", "mean": 3.68, "tensor": [[3.94, 0, 0.14], [0, 3.84, 0], [0.16, 0, 3.27]]}, {"site": "Si", "mean": 3.47, "tensor": [[3.58, 0, -0.04], [0, 3.25, 0], [-0.1, 0, 3.58]]}, {"site": "O1", "mean": -1.97, "tensor": [[-3.27, 0, 0.56], [0, -1.22, 0], [0.51, 0, -1.43]]}, {"site": "O2", "mean": -2.08, "tensor": [[-1.67, 0, -0.64], [0, -2.07, 0], [-0.56, 0, -2.51]]}, {"site": "O3", "mean": -2.04, "tensor": [[-2.1, 0.1, 0.13], [0.2, -2.2, 0.71], [0.12, 0.69, -1.81]]}]}, "structure": {"cell": {"a": 6.809, "b": 8.89, "c": 4.724, "beta": 101.92}, "sites": [["Er", "4g", 0, 0.3069, 0], ["Si", "4i", 0.2195, 0, 0.4122], ["O", "2c", 0, 0, 0.5], ["O", "4i", 0.3826, 0, 0.7155], ["O", "8j", 0.2366, 0.1505, 0.2209]], "relaxed_in": "r²SCAN", "starting_structure": "a calculated one from the Materials Project"}, "ground_state": {"method": "r²SCAN", "program": "our DFT code", "energy_above_hull_meV_per_atom": 0, "magnetic_order_without_4f_moments": "none"}, "run_times": {"this_property": ["Our DFT code, HSE06 single point (11 atoms, 24 k-points): 30 s on 16 vCPUs (AMD EPYC).", "Our DFT code, HSE06 DFPT permittivity and Born charges with their ground state (11 atoms, 24 k-points, 64-point k-mesh for the field's response in a reduced basis, 256-point k-mesh for the sum of the electric susceptibility, 3×3×3 k-mesh for the exact exchange in that response): 16 min on 32 vCPUs (AMD EPYC).", "Together these used 8.9 vCPU-hours."]}}